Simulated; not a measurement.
{"formula": "Li3Pa2PuSe6", "space_group": "C2/m", "property": "magnetic ground state among collinear orders", "method": {"name": "r²SCAN", "program": "dft", "known_error": "On compounds of Ce, Yb and the actinides in our tests, it told rightly whether a magnet has a net moment or is an antiferromagnet in 29 of 41, and gave moments to 30 of 43 that have no magnetic order."}, "notes": ["The moments are spins alone, and a site's is that within a sphere whose radius is about 0.4 of its atom's shortest bond.", "A label such as Se1 counts that element's sites, in the structure's order.", "The values with spin–orbit coupling rest on a further run, with no atom moved and the spins started along c. All the others leave it out. A small change in an actinide's spin doesn't show that the coupling matters little.", "Few compounds of Pa have been made, so a missing competing phase is likelier than usual.", "A partly filled 5f shell has several states in r²SCAN, and a calculation can end in one that is up to 0.1 eV per atom above the lowest, with another gap and another ranking of the magnetic orders.", "The moments on protactinium and plutonium are the spins alone, without the orbital moment, which opposes the spin and is usually as large or larger. The real moments on protactinium and plutonium, and their order, may be quite different, or they may vanish. With five 5f electrons plutonium's real moment is about 1 μB at most, and with six it is zero, so a larger spin here doesn't mean a larger real moment.", "r²SCAN puts the filled 5f levels of protactinium and plutonium too high and the empty ones too low, so the real gap may be much wider than r²SCAN's.", "The ground state's band edges weren't searched for again with spin–orbit coupling, so its gap with that may be too wide. The ground state's two gaps alone don't show whether spin–orbit coupling has inverted the bands."], "caution": "Some of these results are doubtful; see the notes after them.", "values": {"magnetic_order": "antiferromagnetic", "kind_of_order_is_decided_in_this_method": true, "net_moment_μB_per_formula_unit": 0.0, "site_moments_μB": {"Pa": [1.19, -1.19], "Pu": [5.12, -5.12], "Se1": [0.03, -0.03], "Se2": [0.03, -0.03]}, "with_spin_orbit": {"sizes_of_spin_moments_μB": {"Pa": 1.09, "Pu": 4.91}}, "without_it_on_the_same_k_points": {"sizes_of_spin_moments_μB": {"Pa": 1.19, "Pu": 5.12}}, "list_of_orders": [{"order": "the ground state's order (spins opposed in none of the Pa–Pa pairs at 4.04 Å, none of the Pa–Pu pairs at 4.06 Å, none at 4.07 Å and all at 7.05 Å)", "energy_meV_per_magnetic_atom": -40}, {"order": "parallel spins", "energy_meV_per_magnetic_atom": 0}, {"order": "spins opposed in all of the Pa–Pa pairs at 4.04 Å, half of the Pa–Pu pairs at 4.06 Å, none at 4.07 Å and half at 7.05 Å", "energy_meV_per_magnetic_atom": 52}, {"order": "Pa opposed to Pu (spins opposed in none of the Pa–Pa pairs at 4.04 Å, all of the Pa–Pu pairs at 4.06 Å, all at 4.07 Å and all at 7.05 Å)", "energy_meV_per_magnetic_atom": 143}]}, "structure": {"cell": {"a": 7.033, "b": 12.168, "c": 7.056, "beta": 109.41}, "sites": [["Li", "2a", 0, 0, 0], ["Li", "4g", 0, 0.3335, 0], ["Pa", "4h", 0, 0.1657, 0.5], ["Pu", "2d", 0, 0.5, 0.5], ["Se", "4i", 0.2487, 0, 0.7634], ["Se", "8j", 0.2436, 0.1703, 0.2402]], "relaxed_in": "r²SCAN", "starting_structure": "a calculated one from the Alexandria database"}, "ground_state": {"method": "r²SCAN", "program": "dft", "energy_above_hull_meV_per_atom": 26}, "notes_on_the_results": {"notes": ["By their coarse meshes of k-points, the list's energies can be several meV off.", "Spins are parallel out to 7.03 Å, and opposed in all of the Pa–Pu pairs at 7.05 Å and in all of the Pu–Pu pairs at 7.06 Å. The spins form alternating (001) layers, 6.7 Å apart.", "This is the lowest state found from 12 collinear starts. The list's distances and energies, per Pa or Pu atom, are from rougher runs with fewer k-points, on the structure relaxed from parallel spins. With the two compared states relaxed and with the full k-points, this state lies 3.7 meV per Pa or Pu atom below parallel spins. The list leaves out further states, from +77 up.", "The list's differences are far larger than the final runs', so its states probably have other fillings of the orbitals, and those differences aren't couplings of the spins."]}}